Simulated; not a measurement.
{"formula": "Y7CoSe5", "space_group": "Cmc2_1", "property": "magnetic ground state among collinear orders", "method": {"name": "r²SCAN", "program": "dft", "known_error": "On metals of V to Ni other than oxides and halides in our tests, it told rightly whether a magnet has a net moment or is an antiferromagnet in 82 of 96, made strong magnets' net moments 14% too large on average, and gave moments to 13 of 22 that have no magnetic order. Its competing phases and elements may have used any of our builds. Put on one zero, their energies agreed within 0.13 meV per atom in nine of ten, but about one magnetic run in fifty ended in another state."}, "notes": ["The moments are spins alone, and a site's is that within a sphere whose radius is about 0.4 of its atom's shortest bond.", "A label such as Y1 counts that element's sites, in the structure's order.", "Plain r²SCAN's moments in the antiferromagnetic metals that we tested were about right where the measured ones are large, but 1 to 2 μB too high where those are about 2 μB or less. Plain r²SCAN also gives moments, small or large, to many metals that have no magnetic order."], "caution": "Some of these results are doubtful; see the notes after them.", "structure": {"cell": {"a": 3.943, "b": 13.415, "c": 24.387}, "sites": [["Y", "4a", 0, 0.0398, 0], ["Y", "4a", 0, 0.1299, 0.2826], ["Y", "4a", 0, 0.1468, 0.7096], ["Y", "4a", 0, 0.2907, 0.0653], ["Y", "4a", 0, 0.3116, 0.9294], ["Y", "4a", 0, 0.3942, 0.3743], ["Y", "4a", 0, 0.4219, 0.6369], ["Co", "4a", 0, 0.3055, 0.487], ["Se", "4a", 0, 0.0454, 0.3891], ["Se", "4a", 0, 0.0635, 0.6042], ["Se", "4a", 0, 0.2141, 0.1755], ["Se", "4a", 0, 0.2302, 0.8194], ["Se", "4a", 0, 0.4887, 0.2501]], "relaxed_in": "r²SCAN", "starting_structure": "a calculated one from the Alexandria database"}, "values": {"magnetic_order": "antiferromagnetic", "kind_of_order_is_decided_in_this_method": false, "net_moment_μB_per_formula_unit": 0.0, "site_moments_μB": {"Y1": [0.05, -0.05], "Y4": [0.05, -0.05], "Y5": [0.07, -0.07], "Y6": [0.08, -0.08], "Co": [1.6, -1.6]}, "list_of_orders": [{"order": "the ground state's order (spins opposed in none of the Co–Co pairs at 3.94 Å, none at 6.99 Å and all at 12.44 Å)", "energy_meV_per_magnetic_atom": -1.5}, {"order": "spins opposed in none of the Co–Co pairs at 3.94 Å, none at 6.99 Å and half at 12.44 Å", "energy_meV_per_magnetic_atom": -0.2}, {"order": "parallel spins", "energy_meV_per_magnetic_atom": 0}, {"order": "spins opposed in none of the Co–Co pairs at 3.94 Å, all at 6.99 Å and all at 12.44 Å", "energy_meV_per_magnetic_atom": 11.0}, {"order": "spins opposed in all of the Co–Co pairs at 3.94 Å, half at 6.99 Å and half at 12.44 Å", "energy_meV_per_magnetic_atom": 97}]}, "ground_state": {"method": "r²SCAN", "program": "dft", "energy_above_hull_meV_per_atom": 49}, "notes_on_the_results": {"notes": ["By their coarse meshes of k-points, the list's energies can be several meV off.", "The magnetic order is undecided, since the lowest states are too close to rank with confidence. One of them has a net moment of 0.9 μB per formula unit, and the values are for another. Spins are parallel out to 11.92 Å, and opposed in all of the Co–Co pairs at 12.44 Å and in all at 13.26 Å. The spins form alternating (001) layers, 12.2 Å apart.", "This is the lowest state found from 13 collinear starts. The list's distances and energies, per Co, are from rougher runs with fewer k-points, on the structure relaxed from parallel spins. With the full k-points, and relaxed only where that promised a gain, this state lies 0.2 meV per Co below parallel spins. Relaxing this order promised next to no gain, so its structure is the one to which the parallel start relaxed. The list leaves out further states, from +14.9 up."]}}